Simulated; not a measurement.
{"formula": "SrTiO3", "space_group": "Pm-3m", "property": "relaxed structure and ground state", "method": {"name": "r²SCAN+D4", "program": "dft", "in_general": "The crystal is relaxed with density functional theory in a plane-wave PAW code, using r²SCAN+D4, with spin. That is r²SCAN, a meta-GGA functional, with the D4 correction for dispersion forces. DFT starts from a learned potential's guess (PET-MAD or PET-OMat) where that lies near the starting structure, and from the starting structure too where the guess goes far. A few collinear magnetic orders are tried wherever a moment survives, and the relaxation keeps the starting symmetry unless such an order lowers it. All this is at 0 K, for perfectly ordered crystals, without zero-point energy, spin–orbit coupling or a Hubbard U. D4 adds an attraction between pairs of atoms, whose strength goes by their elements, their numbers of neighbours and their estimated charges, and a term for triples. For many elements the pairs' strength can change abruptly with the number of neighbours, which put steps of up to 40 meV per atom in the energies of their measured crystals as we scaled the cells. Such steps turned up with Be, Na, Mg, K, Ca, Cr, Mn, Fe, Co, Ni, Rb, Sr, Tc, Ru, Pd, In, Sn, Cs, Ba, Eu, Re, Os, Tl and Pb, though seldom with some of them. Smaller ones, of up to about 7 meV per atom, also turned up with some of the other elements, most often Mo and W."}, "notes": ["The dispersion term of r²SCAN+D4 can change abruptly with an atom's number of neighbours. As we scaled measured crystals' cells, this put steps of up to 14 meV per atom in the energies of some with Sr. We didn't check this crystal or its elements' references for such a step. One could make its cell and energy wrong."], "structure": {"cell": {"a": 3.899}, "sites": [["Sr", "1a", 0, 0, 0], ["Ti", "1b", 0.5, 0.5, 0.5], ["O", "3c", 0, 0.5, 0.5]], "relaxed_in": "r²SCAN+D4", "starting_structure": "a measured one from the Crystallography Open Database", "before_relaxation": {"space_group": "Pm-3m", "cell": {"a": 3.905}, "sites": [["Sr", "1a", 0, 0, 0], ["Ti", "1b", 0.5, 0.5, 0.5], ["O", "3c", 0, 0.5, 0.5]]}}, "values": {"volume_Å3_per_atom": 11.86, "density_g_per_cm3": 5.14, "formation_energy_eV_per_atom": -3.506, "band_gap_eV": 2.27, "least_direct_gap_eV": 2.64, "magnetic_order": "none"}, "measured": ["Measured at an unlisted temperature: a = 3.905 Å (Longo et al., Physical Chemistry Chemical Physics, 2010; COD 7212245). The relaxed volume is 0.5% smaller."], "notes_on_the_results": {"notes": ["Relaxed SrTiO₃: space group Pm-3m, 5 atoms in the primitive cell, 11.86 Å³ per atom, 5.14 g/cm³", "Neighbours: Sr has 12 O at 2.76 Å [SrO₁₂ cuboctahedron]. Ti has 6 O at 1.95 Å [TiO₆ octahedron]. O has 2 Ti at 1.95 Å (180° apart) and 4 Sr at 2.76 Å. The shortest Sr–Ti distance is 3.38 Å, Sr–Sr 3.90 Å and Ti–Ti 3.90 Å.", "Formation energy: −3.506 eV per atom, from fcc Sr (space group Fm-3m, ferromagnetic in r²SCAN+D4, unlike the real metal; the moments lower it by about 8 meV per atom), ω-Ti (space group P6/mmm; r²SCAN+D4 puts this form 18 meV per atom lower than hcp Ti) and O₂ molecules.", "Magnetism: no moments survive from a start with parallel spins.", "Band gap (r²SCAN+D4): 2.27 eV, indirect, from R to Γ. The least direct gap is 2.64 eV, at Γ."]}, "run_times": {"this_calculation": ["r²SCAN+D4 single point, 2 runs (5 atoms): 2 s (686 k-points) and 5 s (128 k-points, spin-polarised) on 4 vCPUs (Intel Xeon).", "r²SCAN+D4 relaxation (5 atoms, 128 k-points, 4 steps): 5 s on 4 vCPUs (Intel Xeon).", "r²SCAN+D4 single point with band energies, 2 runs (5 atoms, 128 k-points): 2 s (bands at 44 k-points) and 2 s (bands at 4 k-points) on 4 vCPUs (Intel Xeon).", "Together these used 64 vCPU-seconds."]}}